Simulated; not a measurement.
{"formula": "NaCaB5O6(OH)6·5H2O", "space_group": "P-1", "property": "the elastic constants, and the bulk, shear and Young's moduli", "method": {"name": "small strains, starting from the crystal as relaxed in rVV10", "program": "VASP 6.6.1", "run_in": "rVV10", "as_run": ["VASP strained the relaxed crystal, in rVV10."], "in_general": "The cell is strained slightly along each independent direction, its atoms are relaxed, and the elastic constants are read from the stresses, in the ground state's own method and magnetic order. The moduli are Hill's means for a dense polycrystal at 0 K. They say how a perfect crystal gives at first, and nothing of when it yields or breaks. Our DFT code, VASP or ABINIT gives the forces and stresses, and our own scripts fit the constants to them. Outside our DFT code they also relax the atoms, and they correct VASP's stress for its cutoff."}, "notes": ["VASP strained the relaxed crystal, in rVV10."], "values": {"bulk_modulus_in_GPa": 44, "shear_modulus_in_GPa": 20, "Young's_modulus_in_GPa": 52}, "structure": {"cell": {"a": 6.628, "b": 8.711, "c": 12.801, "alpha": 105.26, "beta": 90.68, "gamma": 108.14}, "sites": [["Na", "2i", 0.2468, 0.4755, 0.0004], ["Ca", "2i", 0.2978, 0.1443, 0.5262], ["H", "2i", 0.0338, 0.7861, 0.5551], ["H", "2i", 0.0934, 0.5858, 0.8424], ["H", "2i", 0.0675, 0.0862, 0.7093], ["H", "2i", 0.0941, 0.0977, 0.9191], ["H", "2i", 0.1261, 0.1467, 0.1072], ["H", "2i", 0.1187, 0.4045, 0.328], ["H", "2i", 0.1351, 0.8249, 0.8188], ["H", "2i", 0.1763, 0.4357, 0.6314], ["H", "2i", 0.2985, 0.0768, 0.7302], ["H", "2i", 0.3346, 0.1861, 0.9712], ["H", "2i", 0.2916, 0.5819, 0.4936], ["H", "2i", 0.3247, 0.8037, 0.0906], ["H", "2i", 0.3324, 0.7999, 0.9638], ["H", "2i", 0.4234, 0.5354, 0.6455], ["H", "2i", 0.3931, 0.3604, 0.8024], ["H", "2i", 0.4913, 0.4448, 0.1803], ["B", "2i", 0.1037, 0.6461, 0.2273], ["B", "2i", 0.2237, 0.7623, 0.4283], ["B", "2i", 0.208, 0.1885, 0.275], ["B", "2i", 0.3324, 0.9465, 0.2992], ["B", "2i", 0.4295, 0.8246, 0.7703], ["O", "2i", 0.0024, 0.4861, 0.8635], ["O", "2i", 0.0616, 0.1108, 0.1702], ["O", "2i", 0.0762, 0.8396, 0.4957], ["O", "2i", 0.0943, 0.6225, 0.33], ["O", "2i", 0.1396, 0.3132, 0.3532], ["O", "2i", 0.1865, 0.1892, 0.9804], ["O", "2i", 0.2114, 0.7956, 0.2083], ["O", "2i", 0.2059, 0.0607, 0.3304], ["O", "2i", 0.2215, 0.1502, 0.7122], ["O", "2i", 0.2454, 0.7646, 0.8188], ["O", "2i", 0.3111, 0.437, 0.5987], ["O", "2i", 0.3464, 0.6997, 0.4932], ["O", "2i", 0.3823, 0.8961, 0.3942], ["O", "2i", 0.3957, 0.7737, 0.0238], ["O", "2i", 0.4308, 0.2663, 0.2436], ["O", "2i", 0.4657, 0.9708, 0.7424], ["O", "2i", 0.4837, 0.4647, 0.8558]], "relaxed_in": "rVV10", "starting_structure": "a measured one from the Crystallography Open Database"}, "notes_on_the_results": {"notes": ["Elastic constants in GPa (atoms relaxed under strains of about 1%, x along a and y in the plane of a and b): C₁₁ = 84.7, C₁₂ = 22.8, C₁₃ = 25.0, C₂₂ = 95.1, C₂₃ = 29.7, C₃₃ = 70.9, C₄₄ = 19.7, C₅₅ = 15.1, C₆₆ = 14.8, C₁₄ = 0.9, C₁₅ = 0.2, C₁₆ = 4.2, C₂₄ = −6.7, C₂₅ = 0.9, C₂₆ = 6.0, C₃₄ = −1.9, C₃₅ = −0.4, C₃₆ = 2.9, C₄₅ = 4.3, C₄₆ = 0.6, C₅₆ = −0.3.", "A polycrystal, by Hill's mean: bulk modulus 44.1 GPa, shear modulus 20.0 GPa, Young's modulus 52.1 GPa, Poisson's ratio 0.30."]}, "run_times": {"this_calculation": ["The learned potential PET-OMat, finite-difference Hessian to precondition DFT's relaxation, 13 runs (80 atoms): 51 to 88 s each on 4 vCPUs, summing to 16 min.", "VASP, rVV10 relaxation in a fixed cell for the elastic constants, 13 runs (80 atoms, 30 k-points): from 22 min (3 steps) to 1.8 h (13 steps) on 32 vCPUs, summing to 10 h.", "Together these used 328 vCPU-hours."]}}